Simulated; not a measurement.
{"formula": "Tl2Zr3OF12", "space_group": "R-3m", "property": "lattice thermal conductivity", "of": {"temperature_K": 300}, "method": {"name": "the phonons' Boltzmann equation with three-phonon, four-phonon and isotope scattering, and wave-like tunnelling between branches, on forces from r²SCAN", "program": "The DFT code, phono3py 4.13 and FourPhonon 1.3, with our own scripts for the force constants", "known_error": "In our test of r²SCAN near 300 K on 7 crystals with such strongly damped phonons, it was typically a factor of 1.4 from the measured value, and mostly too low."}, "notes": ["The conductivity is a mean over directions, for the perfect lattice as it is at 0 K, whether or not that survives to this temperature.", "The force constants were fitted to the forces in 40 randomly displaced supercells, with Born charges found by perturbation theory with r²SCAN.", "The strongest bonds set the cubic forces' share, which says little of a loosely held atom.", "The carriers' medians are weighted by the heat that each mode carries, and that of the free path needn't be the product of the other two. These medians follow whichever modes still carry the heat, so more scattering can raise them.", "Branches are counted from the lowest at each wavevector.", "The phonons' mesh has 225 wavevectors, and a listed mode's share of the heat is that of all its equivalent wavevectors together. The modes nearest Γ also stand for the longer waves that the mesh misses, so their shares, and those of the lowest frequencies, depend on the mesh.", "Tunnelling between branches is in the conductivity, and is left out of the shares of the heat and of the medians.", "An element's sites are numbered in the order in which the structure lists them.", "Wavevectors q are in the reciprocal axes of the conventional cell.", "The vibrations are calculated without spin–orbit coupling, which can shift them with such heavy atoms.", "The remaining notes are on the crystal's structure and ground state.", "The gap of a halide in r²SCAN is typically 25 to 35% too narrow, by our tests."], "caution": "Some of these results are doubtful; see the notes after them.", "structure": {"cell": {"a": 7.742, "c": 29.855}, "sites": [["Tl", "3a", 0, 0, 0], ["Tl", "3b", 0, 0, 0.5], ["Tl", "6c", 0, 0, 0.1387], ["Zr", "18h", 0.1511, 0.8489, 0.2729], ["O", "6c", 0, 0, 0.2878], ["F", "18f", 0.3517, 0, 0], ["F", "18h", 0.1118, 0.8882, 0.5947], ["F", "18h", 0.1435, 0.8565, 0.2062], ["F", "18h", 0.1645, 0.8355, 0.9254]], "relaxed_in": "r²SCAN", "starting_structure": "a measured one from the Crystallography Open Database"}, "values": {"conductivity_W_per_m_K": 0.84, "conductivity_by_axis_W_per_m_K": {"a": 1.0, "b": 1.0, "c": 0.51}, "isotopically_pure_conductivity_W_per_m_K": 0.84, "conductivity_in_100_nm_grains_W_per_m_K": 0.81, "conductivity_by_axis_within_one_100_nm_grain_W_per_m_K": {"a": 0.98, "b": 0.98, "c": 0.49}, "frequency_below_which_heat_is_carried_in_100_nm_grains_cm-1": {"50%": 89, "90%": 364}, "percent_of_heat_by_the_lowest_three_branches_in_100_nm_grains": 17, "lattice_thermal_diffusivity_mm2_per_s": 0.34, "isochoric_heat_capacity_MJ_per_m3_K": 2.45, "heat_carriers": {"median_free_path_nm": 1.9, "median_speed_km_per_s": 1.2, "median_lifetime_ps": 1.4, "percent_of_heat_capacity_that_carries_half_the_heat": 3.9}, "frequency_below_which_heat_is_carried_cm-1": {"50%": 88, "90%": 355}, "percent_of_heat_by_frequency_cm-1": {"0 to 50": 28, "50 to 100": 28, "100 to 150": 13, "150 to 200": 10, "200 to 250": 5, "250 to 300": 3, "300 to 350": 4, "350 to 400": 2, "400 to 450": 2, "450 to 500": 2, "over 500": 4}, "percent_of_heat_by_branch": {"1": 4, "2": 10, "3": 6, "4": 1, "5": 1, "6": 3, "7 to 108": 75}, "modes_that_carry_the_most_heat": [{"branch": 3, "at": "q = (0, 0, 1/3)", "equivalent_wavevectors": 2, "frequency_cm-1": 13, "speed_km_per_s": 3.4, "lifetime_ps": 35, "percent_of_heat": 4.7}, {"branch": 2, "at": "q = (1/5, 0, 0)", "equivalent_wavevectors": 6, "frequency_cm-1": 22, "speed_km_per_s": 1.2, "lifetime_ps": 15, "percent_of_heat": 2.5}, {"branch": 2, "at": "q = (0, 1/5, 1/3)", "equivalent_wavevectors": 6, "frequency_cm-1": 23, "speed_km_per_s": 1.1, "lifetime_ps": 15, "percent_of_heat": 2.0}, {"branch": 2, "at": "q = (1/5, 0, 1/3)", "equivalent_wavevectors": 6, "frequency_cm-1": 23, "speed_km_per_s": 1.1, "lifetime_ps": 12, "percent_of_heat": 1.5}, {"branch": 11, "at": "q = (1/5, 1/5, 4/3)", "equivalent_wavevectors": 12, "frequency_cm-1": 56, "speed_km_per_s": 1.6, "lifetime_ps": 4.0, "percent_of_heat": 1.2}, {"branch": 11, "at": "q = (1/5, 1/5, 1)", "equivalent_wavevectors": 12, "frequency_cm-1": 56, "speed_km_per_s": 1.5, "lifetime_ps": 4.2, "percent_of_heat": 1.1}, {"branch": 11, "at": "q = (1/5, 1/5, 2/3)", "equivalent_wavevectors": 12, "frequency_cm-1": 56, "speed_km_per_s": 1.4, "lifetime_ps": 4.5, "percent_of_heat": 1.1}, {"branch": 11, "at": "q = (1/5, 1/5, 1/3)", "equivalent_wavevectors": 12, "frequency_cm-1": 56, "speed_km_per_s": 1.3, "lifetime_ps": 4.9, "percent_of_heat": 1.0}], "heat_capacity_weighted_anharmonic_linewidth_percent_of_frequency": 4.1, "cubic_forces_at_classical_thermal_displacements_percent_of_harmonic": 15, "four_phonon_percent_of_heat_carrying_phonons_scattering": 13, "tunnelling_percent_of_conductivity": 52}, "ground_state": {"method": "r²SCAN", "program": "dft", "energy_above_hull_meV_per_atom": 0, "magnetic_order": "none"}, "notes_on_the_results": {"notes": ["The conductivity would be 11% higher without four-phonon scattering, and unchanged in the relaxation-time approximation.", "The grains' walls are taken to scatter every phonon. The conductivity in grains includes 0.43 W/(m K) of tunnelling, which was calculated again with the walls' scattering added to the modes' widths. The values by axis within one grain include tunnelling.", "Tunnelling isn't calculated again for the mean values without four-phonon scattering and with one isotope of each element, but is held at 0.43 W/(m K).", "By the fitted force constants, the lowest optical mode at Γ is 26 cm⁻¹, moving the atoms mostly along c, with 85% of its kinetic energy on Tl (80% on Tl1); and the lowest mode of the waves that double the cell, at q = (1/2, 0, 1/2), is 20 cm⁻¹, moving the atoms mostly along c, with 99% of its kinetic energy on Tl (87% on Tl1 and 11% on Tl3). Under 40 cm⁻¹ the fit can be off by tens of cm⁻¹, and can hide a weak instability. A mode can be low because its atoms are heavy, so these shares needn't show which atom is held most loosely.", "At 300 K its phonons are strongly damped. Heat then also shifts their frequencies, which is left out, and can change the value by a third or more.", "A separate calculation of its harmonic spectrum, by frozen waves, found no imaginary mode at its own wavevectors."]}, "run_times": {"this_property": ["Drawing of randomly displaced supercells: 3 s on 4 vCPUs (AMD EPYC).", "r²SCAN single point, 44 runs: from 11 s (108 atoms, 2 k-points) to 76 s (180 atoms, 6 k-points) on 16 vCPUs (AMD EPYC), summing to 16 min.", "r²SCAN DFPT permittivity and Born charges with their ground state (36 atoms, 25 k-points, further k-points of its own for the field's response): 26 s on 16 vCPUs (AMD EPYC).", "phono3py and FourPhonon, phonon Boltzmann transport with three-phonon scattering and randomly sampled four-phonon processes, after a fit of force constants to given forces (36 atoms, 225 three-phonon q-points): 6.1 min on 16 vCPUs (AMD EPYC).", "Together these used 6.1 vCPU-hours."]}}